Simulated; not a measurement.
{"stack_from_the_bottom_up": "Al3Sc(111) | 4 atomic planes of W(110) | Al3Sc(111)", "subject": "The electrical resistance and the adhesion of a thin crystalline layer between two conductors, as at the floor of a via in a chip's wiring.", "series": ["Conductors on both sides of 4 atomic planes of W(110) (what changes is the conductor, and with it the match of the lattices)", "Liners between two crystals of Al3Sc(111) (what changes is the liner, which is one sheet, a film of about 1 nm, or a few such films)"], "method": {"structure": "Plane-wave PAW r²SCAN in our DFT code, at 0 K, with a smooth cutoff centred on 450 eV and no spin–orbit coupling. The slab has 168 atoms and 86 Å², with vacuum beyond it and a dipole correction. Its crystals share one plane lattice, at which each bulk was relaxed along the normal. Each lead's outer planes keep that bulk's spacing, and the upper ones move as one block. The rest was relaxed with 10 k-points in the plane and 0.2 eV of Gaussian smearing, without spin.", "search": "The learned potentials PET-MAD-XS and PET-MAD proposed forms, in 360 relaxations and short anneals. Those varied each crystal's translation and twin, and the number of each lead's atoms at its face (by whole formula units), which come from or go to its bulk. 2 of 2 independent searches ended within 0.01 J/m² of PET-MAD's lowest. r²SCAN relaxed 2 forms, and the lowest that kept both leads' crystals whole is given. The faces, their terminations and orientation, and the repeat were chosen, and not searched. The interfaces were kept sharp, so mixing and reaction weren't tried.", "resistance": "Landauer transmission at zero bias between two semi-infinite perfect crystals, from plane-wave PAW DFT in our DFT code, in r²SCAN, PBEsol and LAK (the meta-GGA of Lebeda, Aschebrock and Kümmel), all on one structure. The junction's potential comes from a slab of 264 atoms, with about 15 Å or more of each crystal, k-points that span 38 Å or more, a Gaussian smearing of 0.1 eV and no search for lower electronic states. Each crystal's potential comes from a bulk run of its own. The plane waves fade out smoothly around 330 eV in r²SCAN, 330 eV in PBEsol and 570 eV in LAK. The conductance per area, G, is averaged over the electrons' energies at 300 K, with the atoms at rest, and is summed over 56 inequivalent k-points in r²SCAN, on a fixed mesh of 18×6. With G₁ and G₂ the perfect crystals' ballistic conductances, the specific resistance is 1/G − (1/G₁ + 1/G₂)/2, a formula that takes the arriving electrons' directions to be randomised. 1 fΩ m² is 10⁻¹⁵ Ω m².", "adhesion": "The work of adhesion parts two materials. A bare lead is left with a perfect, pure face, for which any atoms come from or go to its bulk, and a film stays on its other side. The stack has the same layers from both ends, so only its upper side was parted. Each half keeps the stack's plane lattice, and was shaken and relaxed by r²SCAN, with no search for reconstructions. The energies are single points with 22 k-points and 0.15 eV of smearing, extrapolated to none, each with a search for lower electronic states, which tries other magnetic orders in r²SCAN only. PBEsol and RPBE use r²SCAN's structures, scaled evenly to their own mean volume of the two leads."}, "checks_and_errors": {"resistance": "This method missed its lab check. On sharp joins of 27 pairs of elemental metals, the main method differed from the resistances measured in cold, mostly sputtered multilayers by a factor of 1.8 on average, with 16 too high, and several off by over threefold. A magnet counted by a quarter of the sum of its two spins' resistances. Without the 4 pairs that mix most in those samples the mean factor was 1.6. Where two pairs' measurements differ by over 75%, it ordered them rightly 83% of the time. Through a layer of h-BN it was many orders of magnitude under the one measurement, whose transferred sheet may not have been in clean contact. We found no usable measurement for a conducting liner, a residue or a compound's join. As a second code, SIESTA with TBtrans repeated 88 of our smaller junctions in PBEsol, on the same structures and by the same formula. Of those, 53 had a liner or residue, and 81 were drawn at random. It gave no result on 2 more. It hadn't finished 2 more. Our DFT code's whole resistance differed from SIESTA's by a median 1.9%, and by at most 17%.", "adhesion": "Works of adhesion missed our lab check, on 12 similar pairs, nearly all with Cu. Clean cells at 0 K differed from the measurements, most of which were made hot, by 99% of their size on average (10 too high).", "our_tests_of_these_stacks": "In 12 stacks, longer leads with refined k-points moved the resistance by under 4%, but by 9% through graphene. In eight, denser k-points moved the work by under 1%. Relaxing 4 Å more of each lead moved the work by up to 3%, and the resistance by up to 4% in six joins and by 5, 9 and 21% through three crystalline films. In 11 such stacks drawn at random, a search of twice the effort from another seed found a form over 0.01 J/m² lower once, by 0.08 J/m². The match matters more: Mo(001) | TiN(001) | Mo(001) had about three times the resistance and twice the adhesion with Mo[100] along TiN[110], atom for atom, as with their cube axes aligned, at 8:9 cells. ", "limits": "The film has no vacancies or grain boundaries, and its atoms are at rest, so it lacks a real film's own resistivity, and its resistance needn't rise with its thickness. A real liner is often amorphous, off its formula or oxidised. A small repeat has no widely spaced misfit dislocations, and fixes the crystals' orientation and strain."}, "layers_in_r²SCAN": {"lower Al3Sc": {"crystal": "L12", "surface_cells": 3, "principal_strains_in_the_plane_percent": [1.7, -2.5], "strain_along_the_normal_percent": 0.2}, "W": {"crystal": "bcc", "surface_cells": 12, "principal_strains_in_the_plane_percent": [2.6, -1.6], "height_from_its_lowest_atom_to_its_highest_A": 6.83, "mean_and_largest_distance_of_an_atom_from_its_crystal's_site_A": [0.04, 0.1], "least_angle_between_its_closest_rows_and_those_of_the_crystal_below_deg": 0}, "upper Al3Sc": {"crystal": "L12", "surface_cells": 3, "principal_strains_in_the_plane_percent": [1.7, -2.5], "strain_along_the_normal_percent": 0.2, "least_angle_between_its_closest_rows_and_those_of_the_crystal_below_deg": 0, "orientation": "the lower lead's"}, "atoms_added_to_the_lower_and_the_upper_lead's_perfect_face": [0, 0]}, "resistance": {"by_method": {"r²SCAN": {"specific_resistance_fOhm_m2": 4.24, "conductance_per_fOhm_m2": 0.1654, "perfect_crystal's_ballistic_conductance_per_fOhm_m2": 0.552, "percent_of_channels_reflected": 70.0, "change_in_the_resistance_on_every_other_k_point_percent": 0.4}, "PBEsol": {"specific_resistance_fOhm_m2": 3.84, "conductance_per_fOhm_m2": 0.1773, "perfect_crystal's_ballistic_conductance_per_fOhm_m2": 0.555, "percent_of_channels_reflected": 68.1, "change_in_the_resistance_on_every_other_k_point_percent": -1.4}, "LAK": {"specific_resistance_fOhm_m2": 4.79, "conductance_per_fOhm_m2": 0.1514, "perfect_crystal's_ballistic_conductance_per_fOhm_m2": 0.55, "percent_of_channels_reflected": 72.5, "change_in_the_resistance_on_every_other_k_point_percent": -1.1}}, "range_across_methods_as_percent_of_their_mean": 22.2, "what_it_adds_to_a_via_of_10_by_10_nm_in_r²SCAN_ohm": 42.4}, "adhesion": {"W | upper Al3Sc": {"work_of_adhesion_J_m2": {"r²SCAN": 4.03, "PBEsol": 4.13, "RPBE": 3.44}, "work_functions_of_the_parted_faces_in_r²SCAN_eV": {"lower half": 4.84, "upper half": 4.31}}}, "other_low_forms": [{"upper_lead's_orientation": "turned by 180° about the normal from the given form's", "r²SCAN_energy_over_the_given_form_J_m2": 0.012, "r²SCAN_specific_resistance_fOhm_m2": 4.54}], "with_copper_for_comparison": {"Cu(111) | 4 atomic planes of W(110) | Cu(111)": {"specific_resistance_fOhm_m2": {"r²SCAN": 2.45, "PBEsol": 2.19, "LAK": 2.83}, "work_of_adhesion_J_m2": {"r²SCAN": 3.83, "PBEsol": 4.04, "RPBE": 3.09}}}, "bonds_and_charges_in_r²SCAN": {"lower Al3Sc | W": {"spacing_of_the_two_first_layers_A": 2.29, "their_ranges_of_heights_A": [0.39, 0.16], "pairs_of_the_two_materials": {"Al-W": {"shortest_A": 2.67, "within_3.19_A": {"per_nm2": 30.2, "mean_A": 2.8}}, "Sc-W": {"shortest_A": 2.84, "within_3.48_A": {"per_nm2": 11.6, "mean_A": 3.06}}}, "atoms_at_the_interface": {"lower Al3Sc": {"Al": {"atoms": 9, "mean_bader_charge_e": 0.27}, "Sc": {"atoms": 3, "mean_bader_charge_e": 1.31}}, "W": {"W": {"atoms": 12, "mean_bader_charge_e": -0.53}}}}, "W | upper Al3Sc": {"spacing_of_the_two_first_layers_A": 2.29, "their_ranges_of_heights_A": [0.16, 0.39], "pairs_of_the_two_materials": {"W-Al": {"shortest_A": 2.67, "within_3.19_A": {"per_nm2": 30.2, "mean_A": 2.8}}, "W-Sc": {"shortest_A": 2.84, "within_3.48_A": {"per_nm2": 10.5, "mean_A": 3.01}}}, "atoms_at_the_interface": {"W": {"W": {"atoms": 12, "mean_bader_charge_e": -0.53}}, "upper Al3Sc": {"Sc": {"atoms": 3, "mean_bader_charge_e": 1.31}, "Al": {"atoms": 9, "mean_bader_charge_e": 0.28}}}}, "the leads' deeper relaxed planes": {"lower Al3Sc": {"Al": {"atoms": 18, "mean_bader_charge_e": -0.45}, "Sc": {"atoms": 6, "mean_bader_charge_e": 1.28}}, "upper Al3Sc": {"Sc": {"atoms": 6, "mean_bader_charge_e": 1.28}, "Al": {"atoms": 18, "mean_bader_charge_e": -0.45}}}, "net_bader_charge_e_per_nm2": {"lower Al3Sc": 7.2, "W": -14.3, "upper Al3Sc": 7.2}}, "structure": {"about": "The relaxed slab. Its first 24 atoms and its next 24 are perfect crystal, which the lower and the upper lead continue.", "cell_A": [[5.6341, 0.0, 0.0], [-2.817, 15.27, 0.0], [0.0, 0.0, 44.0]], "atoms_A": [["Al", -1.409, 9.325, 8.863], ["Al", 1.409, 14.415, 8.863], ["Al", 1.409, 4.235, 8.863], ["Al", 2.817, 6.78, 8.863], ["Al", 0.0, 11.87, 8.863], ["Al", 0.0, 1.69, 8.863], ["Al", 1.409, 9.325, 8.863], ["Al", -1.409, 14.415, 8.863], ["Al", 4.226, 4.235, 8.863], ["Sc", 0.0, 6.78, 8.863], ["Sc", 2.817, 11.87, 8.863], ["Sc", 2.817, 1.69, 8.863], ["Al", 1.409, 11.02, 6.5], ["Al", 1.409, 0.84, 6.5], ["Al", 4.226, 5.93, 6.5], ["Al", 0.0, 8.475, 6.5], ["Al", 2.817, 13.565, 6.5], ["Al", 2.817, 3.385, 6.5], ["Al", -1.409, 11.02, 6.5], ["Al", 4.226, 0.84, 6.5], ["Al", 1.409, 5.93, 6.5], ["Sc", 2.817, 8.475, 6.5], ["Sc", 0.0, 13.565, 6.5], ["Sc", 0.0, 3.385, 6.5], ["Sc", 0.253, 13.198, 34.465], ["Sc", 0.253, 3.018, 34.465], ["Sc", 3.071, 8.108, 34.465], ["Al", 4.479, 0.473, 34.465], ["Al", 1.662, 5.563, 34.465], ["Al", -1.155, 10.653, 34.465], ["Al", 3.071, 13.198, 34.465], ["Al", 3.071, 3.018, 34.465], ["Al", 0.253, 8.108, 34.465], ["Al", 1.662, 0.473, 34.465], ["Al", 4.479, 5.563, 34.465], ["Al", 1.662, 10.653, 34.465], ["Sc", 3.071, 11.503, 36.828], ["Sc", 3.071, 1.323, 36.828], ["Sc", 0.253, 6.413, 36.828], ["Al", -1.155, 14.048, 36.828], ["Al", 4.479, 3.868, 36.828], ["Al", 1.662, 8.958, 36.828], ["Al", 0.253, 11.503, 36.828], ["Al", 0.253, 1.323, 36.828], ["Al", 3.071, 6.413, 36.828], ["Al", 1.662, 14.048, 36.828], ["Al", 1.662, 3.868, 36.828], ["Al", -1.155, 8.958, 36.828], ["Al", 1.611, 4.212, 16.022], ["Al", -1.376, 9.336, 16.176], ["Al", 1.191, 14.518, 16.116], ["Al", -0.076, 1.703, 15.902], ["Al", 3.057, 6.646, 16.153], ["Al", -0.145, 12.001, 16.212], ["Al", 4.433, 4.179, 16.046], ["Al", 1.425, 9.374, 16.169], ["Al", -1.581, 14.52, 16.121], ["Sc", 2.742, 1.714, 15.819], ["Sc", 0.241, 6.754, 15.916], ["Sc", 2.68, 11.977, 15.945], ["Al", 4.277, 5.931, 13.625], ["Al", 1.373, 11.023, 13.632], ["Al", 1.371, 0.849, 13.559], ["Al", 2.859, 3.432, 13.573], ["Al", 0.012, 8.506, 13.653], ["Al", 2.765, 13.61, 13.61], ["Al", 1.484, 5.915, 13.566], ["Al", -1.426, 11.024, 13.686], ["Al", 4.194, 0.859, 13.556], ["Sc", 0.044, 3.398, 13.567], ["Sc", 2.817, 8.463, 13.686], ["Sc", -0.053, 13.574, 13.652], ["Al", 1.42, 7.641, 11.243], ["Al", -1.428, 12.714, 11.25], ["Al", 4.236, 2.542, 11.212], ["Al", 0.024, 5.098, 11.218], ["Al", 2.806, 10.176, 11.264], ["Al", -0.012, 15.252, 11.218], ["Al", -1.401, 7.64, 11.256], ["Al", 1.389, 12.715, 11.244], ["Al", 1.421, 2.541, 11.215], ["Sc", 2.846, 5.092, 11.243], ["Sc", -0.014, 10.178, 11.284], ["Sc", 5.621, -0.011, 11.24], ["W", 1.539, 13.138, 18.382], ["W", -1.283, 13.134, 18.412], ["W", 0.608, 10.641, 18.383], ["W", 3.423, 10.624, 18.366], ["W", -0.335, 8.113, 18.34], ["W", 2.468, 8.09, 18.347], ["W", 4.358, 5.568, 18.331], ["W", 1.546, 5.562, 18.322], ["W", 3.401, 3.015, 18.288], ["W", 0.632, 2.978, 18.274], ["W", 2.518, 0.378, 18.338], ["W", 5.328, 0.42, 18.251], ["W", 0.611, 14.437, 20.562], ["W", -2.218, 14.437, 20.571], ["W", -0.334, 11.891, 20.609], ["W", 2.48, 11.892, 20.605], ["W", -1.275, 9.359, 20.576], ["W", 1.546, 9.352, 20.574], ["W", 3.422, 6.823, 20.544], ["W", 0.6, 6.812, 20.548], ["W", 2.49, 4.27, 20.514], ["W", -0.324, 4.261, 20.515], ["W", 1.543, 1.721, 20.501], ["W", 4.365, 1.707, 20.506], ["W", 2.48, 0.451, 22.769], ["W", 5.308, 0.45, 22.759], ["W", -1.274, 13.181, 22.824], ["W", 1.548, 13.166, 22.83], ["W", 3.415, 10.627, 22.814], ["W", 0.602, 10.617, 22.815], ["W", 2.491, 8.075, 22.779], ["W", -0.331, 8.065, 22.783], ["W", 1.545, 5.536, 22.754], ["W", 4.366, 5.529, 22.752], ["W", 0.61, 2.995, 22.724], ["W", 3.425, 2.997, 22.721], ["W", 1.552, 1.751, 24.948], ["W", 4.374, 1.754, 24.919], ["W", -2.236, 14.467, 25.079], ["W", 0.572, 14.508, 24.994], ["W", 2.461, 11.908, 25.058], ["W", -0.308, 11.869, 25.04], ["W", 1.545, 9.325, 25.005], ["W", -1.268, 9.319, 24.995], ["W", 0.622, 6.798, 24.979], ["W", 3.426, 6.776, 24.988], ["W", -0.332, 4.265, 24.962], ["W", 2.483, 4.248, 24.947], ["Sc", 0.398, 2.908, 27.385], ["Sc", 2.835, 8.132, 27.412], ["Sc", 0.321, 13.174, 27.512], ["Al", 1.651, 5.511, 27.159], ["Al", -1.366, 10.71, 27.277], ["Al", 4.653, 0.368, 27.211], ["Al", 3.223, 2.882, 27.118], ["Al", 0.019, 8.237, 27.173], ["Al", 3.139, 13.191, 27.433], ["Al", 4.453, 5.546, 27.152], ["Al", 1.454, 10.677, 27.302], ["Al", 1.882, 0.371, 27.218], ["Sc", 3.124, 1.313, 29.68], ["Sc", 0.256, 6.423, 29.642], ["Sc", 3.026, 11.489, 29.76], ["Al", 4.499, 3.862, 29.642], ["Al", 1.588, 8.973, 29.76], ["Al", -1.124, 14.029, 29.776], ["Al", 0.307, 1.277, 29.719], ["Al", 3.061, 6.381, 29.675], ["Al", 0.211, 11.456, 29.756], ["Al", 1.699, 3.864, 29.698], ["Al", -1.206, 8.957, 29.702], ["Al", 1.697, 14.038, 29.771], ["Sc", -2.551, 14.898, 32.089], ["Sc", 3.085, 4.71, 32.044], ["Sc", 0.225, 9.795, 32.085], ["Al", 1.681, 2.173, 32.085], ["Al", -1.162, 7.247, 32.072], ["Al", 1.649, 12.346, 32.113], ["Al", 0.265, 14.905, 32.111], ["Al", 0.265, 4.712, 32.064], ["Al", 3.047, 9.789, 32.109], ["Al", 4.499, 2.174, 32.079], ["Al", 1.652, 7.247, 32.085], ["Al", -1.165, 12.345, 32.116]]}, "run_times": ["r²SCAN relaxation of a bulk crystal, in our DFT code (4 atoms): 8 s on 16 vCPUs (AMD EPYC).", "r²SCAN relaxation of a bulk crystal, in our DFT code (1 atoms): 5 s on 8 vCPUs (AMD EPYC).", "r²SCAN relaxation of the bulk crystals on their common plane lattice, in our DFT code (4 atoms): 95 s on 16 vCPUs (Intel Xeon).", "search for the stack's forms with the learned potentials PET-MAD-XS and PET-MAD, 2 runs (168 atoms): 495 to 511 s each on 16 vCPUs (Intel Xeon).", "r²SCAN relaxation of the stack, in our DFT code, 2 runs (168 atoms): 27 to 28 s each on one H100.", "r²SCAN single point, in our DFT code, 3 runs (108 to 168 atoms): 59 to 79 s each on one H100.", "r²SCAN relaxation of one of the parted halves, in our DFT code (108 atoms): 17 s on one H100.", "PBEsol relaxation of a bulk crystal, in our DFT code (4 atoms): 8 s on 16 vCPUs (AMD EPYC).", "PBEsol single point, in our DFT code, 2 runs (108 to 168 atoms): 35 to 43 s each on one H100.", "RPBE relaxation of a bulk crystal, in our DFT code (4 atoms): 12 s on 16 vCPUs (AMD EPYC).", "RPBE single point, in our DFT code, 2 runs (108 to 168 atoms): 36 to 45 s each on one H100.", "r²SCAN relaxation of one of the parted halves, in our DFT code (60 atoms): 36 s on 16 vCPUs (AMD EPYC).", "r²SCAN single point, in our DFT code (60 atoms): 1,060 s on 16 vCPUs (Intel Xeon).", "PBEsol single point, in our DFT code (60 atoms): 453 s on 16 vCPUs (Intel Xeon).", "RPBE single point, in our DFT code (60 atoms): 313 s on 16 vCPUs (AMD EPYC).", "r²SCAN transmission in our DFT code, 2 runs (264 atoms): 79 to 80 s each on one H100.", "PBEsol transmission in our DFT code (264 atoms): 78 s on one H100.", "LAK transmission in our DFT code (264 atoms): 142 s on one H100."]}